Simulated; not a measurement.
{"formula": "Mg3HfRh4", "space_group": "R-3m", "property": "electric field gradients and quadrupole couplings", "method": {"name": "r²SCAN", "program": "dft", "known_error": "In our tests on 74 crystals, 83 quadrupole couplings of various elements lay typically 10% from the measured ones, and within 25% four times in five, though small ones can be far off."}, "notes": ["The gradients are for atoms at rest. Vzz is the tensor's principal value of largest size. A coupling is the size of eQVzz/h, for the isotope's tabulated quadrupole moment Q (Stone, IAEA, INDC(NDS)-0833, 2021). A site's number counts its element's sites in the structure's order.", "Spin–orbit coupling is left out, which can move the gradients at and beside Hf. In our tests it moved some heavy elements' by next to nothing, and Bi's in Bi₂Se₃ by over half."], "caution": "Some of these results are doubtful; see the notes after them.", "structure": {"cell": {"a": 4.434, "c": 21.607}, "sites": [["Mg", "3a", 0, 0, 0], ["Mg", "6c", 0, 0, 0.2531], ["Hf", "3b", 0, 0, 0.5], ["Rh", "6c", 0, 0, 0.1255], ["Rh", "6c", 0, 0, 0.3764]], "relaxed_in": "r²SCAN", "starting_structure": "a calculated one from the Alexandria database"}, "values": {"sites": {"Mg1": {"Vzz_1e21_V_per_m2": -0.07, "asymmetry": 0.0, "Vzz_axis": "along c (towards a neighbouring Rh)", "isotope": "25Mg", "quadrupole_coupling_size_MHz": 0.349, "highest_NQR_line_MHz": 0.105}, "Mg2": {"Vzz_1e21_V_per_m2": 0.09, "asymmetry": 0.0, "Vzz_axis": "along c (towards a neighbouring Rh)", "isotope": "25Mg", "quadrupole_coupling_size_MHz": 0.412, "highest_NQR_line_MHz": 0.124}, "Hf": {"Vzz_1e21_V_per_m2": null}, "Rh1": {"Vzz_1e21_V_per_m2": -2.8, "asymmetry": 0.0}, "Rh2": {"Vzz_1e21_V_per_m2": 4.24, "asymmetry": 0.0}}}, "ground_state": {"method": "r²SCAN", "program": "dft", "energy_above_hull_meV_per_atom": 0, "magnetic_order": "none"}, "notes_on_the_results": {"notes": ["In 10²¹ V/m², Vzz comes out as +0.4 (asymmetry 0.00) at Hf. That isn't given as a value, since it changes much with the k-points.", "At Mg1, a coarser mesh of k-points changes the gradient by 11%.", "At Mg2, a coarser mesh of k-points changes the gradient by 9%.", "At Rh1 and Rh2, a coarser mesh of k-points may change the gradient by up to a quarter, or by 0.04 × 10²¹ V/m² where it is small."]}, "run_times": {"this_property": ["r²SCAN single point with electric field gradients (8 atoms, 4,000 k-points): 19 s on 16 vCPUs (AMD EPYC).", "r²SCAN single point with electric field gradients (8 atoms, 1,568 k-points): 27 s on 4 vCPUs (AMD EPYC).", "Together these used 6.9 vCPU-minutes."]}}